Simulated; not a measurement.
{"material": "amorphous SiO₂/largely crystalline HfO₂ with an oxide layer of 75% Zr and 25% Sc", "family": "dipole layers between amorphous silica and largely crystalline hafnia", "design": {"dopant": "Zr", "codopant": "Sc", "share": 25}, "added_cations_1e14_per_cm2": {"Sc": 1.81, "Zr": 5.44}, "method": "Learned potentials made this structure. NEP89 quenched the two films, and PET-MAD relaxed them, and then, with every mass set to 25 u, melted the middle of the stack at 5000 K, held it at 3200 K for 4.5 ps, cooled it to 1400 K in 9 ps and then to 100 K, and relaxed it. r²SCAN at 500 eV (PAW, Γ point, dipole correction) then relaxed it for up to 12 steps, towards 0.12 eV/Å. Atoms tagged 0 stayed where the potentials put them, and those tagged 2 moved as one body. The undoped stacks' and crystalline oxides' values were calculated beforehand in the DFT code, with the same PAW files. A threshold shift is the vacuum step of a blank, which is the same stack with a layer of HfO₂, less this stack's.", "check_against_measurements": "This method missed its check: for six elements, differences between mean shifts were 0.32 V off, where 0.25 was allowed and predicting no change gives 0.44. That supports a large change's direction, and not its size. The other quantities are unchecked. Measured with Sc alone, in other stacks: −0.05 V for a whole film of its oxide, with fixed charge taken out (Adachi et al., ECS Transactions 11(4), 157, 2007). No measured shift was compared for Zr.", "limits": "There is no silicon channel, gate metal or fixed charge, and the layer was put at the interface by hand. The potentials have no explicit long-range electrostatics. PET-MAD's energies favour large dipoles more than r²SCAN's do, so it probably exaggerates differences between layers. The slab's free faces can set its gap. The melt's height is fixed by an assumed volume for each oxide, which the added thickness mostly repeats.", "note": "This is one small glass. Its step scatters from glass to glass by 0.6 to 1.2 V, depending on the layer, so only the mean of many is a prediction. A state's shares are as the DFT code divides it among the atoms, and another division would give other shares.", "zero_of_the_shifts": "The blank only adds HfO₂ to HfO₂, which should shift nothing, yet its vacuum step lies 0.26 ± 0.05 V from that of the stack with no layer, for an unknown cause. So the zero of these shifts is unsure by about that much, and those from the blank were mostly more negative than the measured ones. This layer's mean shift is negative from the blank and positive from the stack with no layer, so the calculation doesn't show which way it moves a threshold.", "threshold_shift_of_all_cells_V": {"mean": -0.095, "standard_error": 0.066, "cells": 127, "mean_from_the_stack_with_no_layer": 0.167}, "r2SCAN": {"vacuum_step_hafnia_less_silica_eV": -1.986, "slab_gap_eV": 3.975, "highest_filled_state_shares": {"O": 0.95, "Si": 0.0, "Hf": 0.05, "Sc": 0.0, "Zr": 0.0}, "lowest_empty_state_shares": {"O": 0.38, "Si": 0.0, "Hf": 0.49, "Sc": 0.0, "Zr": 0.12}, "threshold_shift_V": 0.558, "largest_force_left_eV_per_angstrom": 0.07, "dopants": {"Sc": {"effective_coordination_number": 4.13, "oxygen_bond_angstrom": 2.054, "share_of_its_oxygens_on_Si": 0.62, "share_of_its_oxygens_on_Hf": 0.38}, "Zr": {"effective_coordination_number": 4.78, "oxygen_bond_angstrom": 2.055, "share_of_its_oxygens_on_Si": 0.52, "share_of_its_oxygens_on_Hf": 0.41}}, "Si_O_Si_bridges": 37, "oxygens_on_one_Si": 22, "O_O_bonds": 0}, "structure_from_the_learned_potentials": {"cell_angstrom": [10.5, 10.5, 29.0], "elements": "O Si Si Si O O O Si O O O Si Si O Si O Si Si Si O Si O O Si O O O Si Si O O O O O Si O O Si O O Si O O O O Si O O Si O O O O Si O Si O O O Si Si O O Si O O O O O O O O O O O O O O O Hf O O O Hf O O O Hf O O Hf O Hf O O O O Hf O O O Hf O O Hf O O Hf Hf Hf O O O Hf O Hf O O O O O Hf Hf Hf Hf O O O Hf Hf O O Hf O O O Hf Hf Hf O Hf O O O O O O O O Sc O O O O Zr Zr Zr Zr Zr O Sc O O Zr O O O", "tags": "00111100000110111001000110100110001110100111110011010100111110001101111012212111111212121221211121122221122121122121221212122111122212221121222111111111111111111111111", "positions_angstrom": [[3.377, 3.662, 5.804], [4.443, 4.417, 6.787], [7.005, 6.262, 9.036], [3.019, 6.654, 14.695], [6.699, 8.034, 15.603], [3.216, 5.898, 18.399], [4.053, 10.207, 8.252], [3.452, 9.07, 7.249], [10.32, 10.194, 5.617], [0.429, 7.787, 6.9], [9.6, 4.135, 7.115], [7.701, 7.836, 14.314], [4.938, 0.526, 9.351], [0.727, 4.237, 5.16], [1.915, 2.274, 15.267], [2.852, 0.918, 15.309], [9.833, 7.081, 10.628], [1.226, 7.245, 8.249], [0.24, 4.218, 8.234], [5.481, 4.241, 16.497], [5.361, 7.169, 6.732], [0.87, 9.965, 8.072], [9.397, 2.346, 5.126], [4.438, 0.571, 15.14], [0.886, 1.378, 9.737], [4.699, 8.564, 6.345], [7.823, 2.31, 9.689], [9.644, 3.925, 5.528], [10.428, 0.563, 8.747], [7.558, 6.434, 13.539], [9.112, 10.483, 9.506], [4.219, 6.012, 6.665], [7.773, 5.666, 7.759], [6.551, 6.678, 5.74], [0.682, 1.631, 11.324], [4.981, 2.158, 9.676], [9.995, 3.818, 9.617], [0.819, 9.331, 6.572], [0.681, 0.223, 12.074], [2.749, 7.837, 8.087], [1.814, 3.294, 6.006], [8.267, 6.753, 9.994], [9.569, 8.229, 11.734], [5.273, 7.581, 11.91], [9.162, 7.892, 14.985], [9.324, 1.439, 14.988], [6.019, 4.172, 6.395], [0.948, 5.666, 8.345], [7.656, 0.699, 9.803], [6.478, 0.23, 8.835], [9.992, 1.498, 7.494], [3.357, 0.908, 18.347], [1.41, 1.772, 5.596], [4.834, 3.81, 9.732], [2.364, 9.515, 6.121], [7.235, 5.285, 6.25], [5.806, 4.401, 13.6], [1.486, 2.956, 11.7], [0.339, 7.758, 9.524], [8.852, 3.185, 10.596], [5.192, 8.268, 16.106], [4.112, 3.984, 8.312], [5.928, 7.349, 8.26], [10.37, 1.303, 5.912], [6.101, 5.047, 9.784], [9.564, 2.01, 11.528], [1.483, 3.366, 7.604], [4.779, 10.337, 13.774], [4.66, 10.321, 10.756], [0.377, 5.825, 16.382], [4.067, 4.334, 11.035], [8.346, 4.826, 5.133], [0.728, 9.702, 16.754], [3.364, 5.228, 22.056], [10.363, 10.478, 22.053], [8.403, 1.295, 20.117], [6.862, 7.756, 21.866], [5.05, 3.755, 19.327], [1.913, 3.742, 19.381], [3.351, 7.515, 19.698], [5.185, 6.467, 20.143], [1.616, 1.323, 20.241], [1.994, 8.853, 19.102], [10.364, 3.754, 23.442], [10.059, 9.749, 19.271], [8.612, 2.461, 23.813], [4.912, 7.625, 17.559], [1.613, 1.091, 22.336], [5.189, 1.312, 20.215], [5.112, 7.713, 23.821], [3.364, 3.753, 23.439], [3.132, 5.47, 15.817], [5.115, 1.09, 22.336], [6.676, 1.484, 18.068], [1.538, 6.643, 20.267], [8.138, 4.173, 11.615], [3.362, 2.502, 21.852], [6.787, 7.735, 19.672], [2.156, 3.032, 16.698], [1.617, 4.901, 23.873], [3.363, 10.475, 22.05], [8.613, 6.346, 22.353], [1.612, 2.46, 23.806], [10.334, 4.483, 18.366], [1.724, 4.803, 17.469], [8.614, 10.157, 23.87], [10.364, 5.23, 22.06], [7.015, 2.87, 19.753], [10.362, 9.01, 23.448], [0.252, 7.887, 16.038], [8.625, 7.041, 20.252], [5.113, 2.46, 23.808], [10.356, 2.506, 21.855], [8.878, 5.469, 17.434], [5.114, 4.9, 23.871], [10.442, 7.843, 19.726], [10.354, 7.757, 21.867], [8.61, 7.714, 23.828], [10.252, 4.573, 13.643], [6.862, 2.504, 21.853], [8.55, 1.204, 16.429], [8.613, 1.094, 22.338], [8.63, 0.4, 18.358], [5.115, 6.342, 22.349], [6.865, 3.753, 23.441], [7.192, 9.432, 18.61], [7.667, 3.76, 17.994], [10.372, 1.615, 18.305], [1.35, 0.13, 18.387], [3.363, 9.009, 23.445], [6.865, 5.229, 22.058], [1.614, 10.156, 23.867], [10.427, 2.998, 19.775], [5.112, 10.156, 23.868], [1.61, 7.714, 23.82], [8.615, 4.902, 23.874], [7.064, 2.859, 16.282], [3.375, 2.452, 19.759], [6.863, 9.008, 23.447], [8.205, 2.535, 14.438], [1.613, 6.343, 22.35], [6.864, 10.476, 22.053], [3.361, 7.754, 21.864], [1.688, 7.524, 14.714], [0.332, 1.997, 15.132], [4.891, 9.931, 16.353], [4.27, 7.675, 14.924], [4.911, 9.002, 19.832], [9.774, 7.377, 17.887], [4.339, 3.956, 14.806], [8.659, 3.834, 20.296], [8.143, 4.677, 15.757], [2.506, 3.265, 14.133], [5.288, 1.946, 15.405], [1.333, 4.712, 12.559], [5.215, 5.405, 18.077], [9.228, 10.066, 12.257], [5.236, 0.016, 18.609], [5.662, 9.443, 12.209], [0.227, 5.893, 11.326], [5.123, 5.631, 12.141], [7.385, 0.131, 11.315], [7.444, 9.045, 13.274], [8.25, 4.559, 13.608], [3.196, 5.801, 13.281], [9.354, 0.108, 14.143], [7.086, 6.31, 18.226]]}, "structure_after_r2SCAN": {"cell_angstrom": [10.5, 10.5, 29.0], "elements": "O Si Si Si O O O Si O O O Si Si O Si O Si Si Si O Si O O Si O O O Si Si O O O O O Si O O Si O O Si O O O O Si O O Si O O O O Si O Si O O O Si Si O O Si O O O O O O O O O O O O O O O Hf O O O Hf O O O Hf O O Hf O Hf O O O O Hf O O O Hf O O Hf O O Hf Hf Hf O O O Hf O Hf O O O O O Hf Hf Hf Hf O O O Hf Hf O O Hf O O O Hf Hf Hf O Hf O O O O O O O O Sc O O O O Zr Zr Zr Zr Zr O Sc O O Zr O O O", "tags": "00111100000110111001000110100110001110100111110011010100111110001101111012212111111212121221211121122221122121122121221212122111122212221121222111111111111111111111111", "positions_angstrom": [[3.377, 3.662, 5.804], [4.443, 4.417, 6.787], [7.003, 6.265, 9.031], [2.996, 6.688, 14.719], [6.677, 8.098, 15.614], [3.227, 5.921, 18.43], [4.053, 10.207, 8.252], [3.452, 9.07, 7.249], [10.32, 10.194, 5.617], [0.429, 7.787, 6.9], [9.6, 4.135, 7.115], [7.69, 7.886, 14.337], [4.933, 0.541, 9.344], [0.727, 4.237, 5.16], [1.901, 2.303, 15.287], [2.842, 0.948, 15.336], [9.822, 7.097, 10.627], [1.226, 7.245, 8.249], [0.24, 4.218, 8.234], [5.473, 4.269, 16.533], [5.361, 7.169, 6.732], [0.87, 9.965, 8.072], [9.397, 2.346, 5.126], [4.43, 0.6, 15.174], [0.875, 1.376, 9.751], [4.699, 8.564, 6.345], [7.811, 2.33, 9.712], [9.644, 3.925, 5.528], [10.428, 0.563, 8.747], [7.568, 6.468, 13.594], [9.106, 10.503, 9.517], [4.219, 6.012, 6.665], [7.773, 5.666, 7.759], [6.551, 6.678, 5.74], [0.677, 1.636, 11.338], [4.979, 2.168, 9.68], [9.993, 3.823, 9.624], [0.819, 9.331, 6.572], [0.674, 0.235, 12.101], [2.749, 7.837, 8.087], [1.814, 3.294, 6.006], [8.262, 6.762, 9.992], [9.548, 8.256, 11.721], [5.27, 7.609, 11.946], [9.143, 7.962, 15.03], [9.308, 1.465, 15.015], [6.019, 4.172, 6.395], [0.948, 5.666, 8.345], [7.65, 0.719, 9.809], [6.476, 0.246, 8.837], [9.992, 1.498, 7.494], [3.374, 0.933, 18.387], [1.41, 1.772, 5.596], [4.842, 3.824, 9.73], [2.364, 9.515, 6.121], [7.235, 5.285, 6.25], [5.791, 4.459, 13.638], [1.457, 2.974, 11.723], [0.339, 7.76, 9.524], [8.851, 3.201, 10.61], [5.172, 8.303, 16.124], [4.112, 3.984, 8.312], [5.928, 7.349, 8.26], [10.37, 1.303, 5.912], [6.108, 5.044, 9.769], [9.554, 2.006, 11.53], [1.483, 3.366, 7.604], [4.788, 10.374, 13.806], [4.654, 10.334, 10.753], [0.365, 5.854, 16.423], [4.074, 4.346, 11.037], [8.346, 4.826, 5.133], [0.685, 9.73, 16.816], [3.377, 5.258, 22.095], [10.376, 10.508, 22.092], [8.421, 1.315, 20.148], [6.876, 7.786, 21.904], [5.056, 3.764, 19.362], [1.935, 3.752, 19.4], [3.355, 7.533, 19.729], [5.195, 6.493, 20.179], [1.63, 1.343, 20.283], [2.006, 8.868, 19.129], [10.377, 3.784, 23.48], [10.079, 9.78, 19.339], [8.625, 2.491, 23.852], [4.909, 7.647, 17.572], [1.626, 1.121, 22.374], [5.198, 1.319, 20.257], [5.126, 7.743, 23.86], [3.377, 3.783, 23.477], [3.111, 5.504, 15.84], [5.128, 1.12, 22.374], [6.692, 1.501, 18.108], [1.546, 6.663, 20.303], [8.147, 4.183, 11.647], [3.375, 2.532, 21.891], [6.804, 7.754, 19.706], [2.144, 3.062, 16.717], [1.63, 4.931, 23.911], [3.376, 10.505, 22.088], [8.626, 6.376, 22.391], [1.626, 2.49, 23.845], [10.342, 4.482, 18.395], [1.721, 4.829, 17.502], [8.627, 10.187, 23.908], [10.377, 5.26, 22.099], [7.031, 2.888, 19.794], [10.376, 9.04, 23.487], [0.229, 7.918, 16.077], [8.639, 7.054, 20.292], [5.127, 2.49, 23.846], [10.369, 2.536, 21.893], [8.879, 5.477, 17.481], [5.127, 4.93, 23.91], [10.453, 7.87, 19.765], [10.368, 7.787, 21.905], [8.624, 7.744, 23.866], [10.244, 4.598, 13.677], [6.875, 2.534, 21.892], [8.558, 1.221, 16.46], [8.626, 1.124, 22.377], [8.652, 0.41, 18.39], [5.129, 6.372, 22.388], [6.878, 3.783, 23.479], [7.208, 9.454, 18.664], [7.667, 3.785, 18.036], [10.385, 1.632, 18.334], [1.366, 0.151, 18.426], [3.377, 9.039, 23.483], [6.879, 5.259, 22.096], [1.628, 10.186, 23.905], [10.438, 3.006, 19.804], [5.126, 10.186, 23.906], [1.624, 7.744, 23.858], [8.628, 4.932, 23.912], [7.055, 2.885, 16.325], [3.393, 2.467, 19.794], [6.877, 9.038, 23.486], [8.19, 2.571, 14.487], [1.627, 6.373, 22.388], [6.878, 10.506, 22.092], [3.374, 7.784, 21.903], [1.664, 7.56, 14.756], [0.319, 2.023, 15.151], [4.865, 9.96, 16.388], [4.24, 7.714, 14.947], [4.924, 9.015, 19.855], [9.776, 7.4, 17.935], [4.334, 3.988, 14.843], [8.672, 3.853, 20.33], [8.139, 4.709, 15.799], [2.496, 3.295, 14.157], [5.28, 1.97, 15.449], [1.316, 4.734, 12.582], [5.221, 5.426, 18.12], [9.221, 10.095, 12.256], [5.257, 0.035, 18.64], [5.647, 9.477, 12.223], [0.211, 5.911, 11.339], [5.091, 5.661, 12.159], [7.374, 0.15, 11.32], [7.44, 9.073, 13.276], [8.238, 4.59, 13.644], [3.167, 5.845, 13.301], [9.32, 0.152, 14.146], [7.086, 6.339, 18.261]]}, "run_times": ["melt and quench of 2 cells with the learned potential PET-MAD, 64 runs (167 atoms): 2,352 to 5,204 s each on 4 vCPUs (AMD EPYC, Intel Xeon).", "r²SCAN relaxation, 128 runs (167 atoms): 99 to 1,208 s each on 16 vCPUs (AMD EPYC, Intel Xeon).", "HSE06 single point, 4 runs (167 atoms): 460 to 646 s each on 16 vCPUs (AMD EPYC)."]}